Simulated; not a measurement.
{"formula": "Cu2InBS4", "space_group": "I-4", "property": "Seebeck coefficient against doping and temperature", "of": {"carriers": "electrons"}, "method": {"name": "Boltzmann equation at a constant relaxation time, on r²SCAN's bands with spin–orbit coupling", "program": "The DFT code and BoltzTraP2 26.3.1", "known_error": "In our only tests with gaps over 1 eV in r²SCAN, on three oxides and TiCoSb, whose gaps reach 2.2 eV, it fell short of all 14 measured coefficients, typically by a third."}, "notes": ["BoltzTraP2 interpolated the bands from 409 k-points that symmetry leaves distinct, and misses further points near the edges by about 2 meV.", "Each mass is that of one parabolic band with as many electrons and the same conductivity or Seebeck coefficient.", "The values without an axis are for grains of all orientations side by side.", "While one sign of carrier conducts, the coefficient depends on how the relaxation time changes with energy, and not on its length. The second set of values has scattering in proportion to the density of states, which in doped crystals missed measurements by more, nearly always falling short, and sometimes had the wrong sign.", "Doping only moves the Fermi level in the static crystal's bands, which is crude at 10²¹ per cm³. Phonon drag and polarons are left out, and whether the crystal can be so doped or so heated isn't calculated.", "The remaining notes are on the crystal's structure and ground state.", "r²SCAN puts Cu's and Ag's filled d levels too high, so such a compound's gap is typically 0.6 to 1.1 eV too narrow, and can close."], "caution": "Some of these results are doubtful; see the notes after them.", "structure": {"cell": {"a": 5.22, "c": 10.256}, "sites": [["Cu", "2a", 0, 0, 0], ["Cu", "2c", 0, 0.5, 0.25], ["In", "2b", 0, 0, 0.5], ["B", "2d", 0, 0.5, 0.75], ["S", "8g", 0.2027, 0.2654, 0.8564]], "relaxed_in": "r²SCAN", "starting_structure": "a calculated one, made by putting other elements into a structure from the Materials Project or the Crystallography Open Database and relaxing it with the learned potential PET-OMat"}, "values": {"net_doping_per_cm3": [1e+18, 1e+19, 1e+20, 1e+21], "seebeck_coefficient_microvolt_per_K": {"300 K": [-308, -132, -38, null], "600 K": [-402, -214, -87, null], "900 K": [-474, -283, -139, null]}, "seebeck_coefficient_with_scattering_by_density_of_states_microvolt_per_K": {"300 K": [-254, -89, -5, null], "600 K": [-341, -155, -14, null], "900 K": [-396, -204, -41, null]}, "seebeck_coefficient_by_axis_microvolt_per_K": {"a": {"300 K": [-308, -132, -39, null], "600 K": [-403, -214, -88, null], "900 K": [-475, -284, -141, null]}, "c": {"300 K": [-307, -132, -38, null], "600 K": [-402, -213, -85, null], "900 K": [-471, -280, -134, null]}}, "conductivity_over_relaxation_time_1e18_per_ohm_m_s": {"300 K": [0.11, 1.1, 8.0, null], "600 K": [0.1, 0.98, 7.5, null], "900 K": [0.086, 0.84, 6.5, null]}, "conductivity_over_relaxation_time_by_axis_1e18_per_ohm_m_s": {"a": {"300 K": [0.12, 1.1, 8.4, null], "600 K": [0.11, 1.0, 7.9, null], "900 K": [0.091, 0.88, 6.9, null]}, "c": {"300 K": [0.1, 0.98, 7.1, null], "600 K": [0.092, 0.88, 6.7, null], "900 K": [0.078, 0.75, 5.7, null]}}, "undoped_seebeck_coefficient_microvolt_per_K": {"900 K": -612}, "undoped_seebeck_coefficient_with_scattering_by_density_of_states_microvolt_per_K": {"900 K": -789}, "undoped_seebeck_coefficient_by_axis_microvolt_per_K": {"a": {"900 K": -615}, "c": {"900 K": -606}}, "undoped_conductivity_over_relaxation_time_1e18_per_ohm_m_s": {"900 K": 0.001}, "undoped_conductivity_over_relaxation_time_by_axis_1e18_per_ohm_m_s": {"a": {"900 K": 0.001}, "c": {"900 K": 0.0009}}, "undoped_carriers_of_each_sign_per_cm3": {"900 K": 1e+16}, "fermi_level_above_the_conduction_band_bottom_eV": {"300 K": [-0.02, 0.06, 0.27, null], "600 K": [-0.11, 0.02, 0.25, null], "900 K": [-0.23, -0.04, 0.21, null]}, "conductivity_mass_in_electron_masses": {"300 K": [0.25, 0.26, 0.35, null], "600 K": [0.28, 0.29, 0.38, null], "900 K": [0.33, 0.34, 0.43, null]}, "seebeck_mass_in_electron_masses": {"300 K": [0.23, 0.24, 0.28, null], "600 K": [0.25, 0.25, 0.33, null], "900 K": [0.29, 0.3, 0.39, null]}, "highest_power_factor_over_relaxation_time_1e10_W_per_m_K2_s": {"300 K": 3.4, "600 K": 11, "900 K": 18}, "doping_at_that_power_factor_per_cm3": {"300 K": 4e+20, "600 K": 5e+20, "900 K": 6e+20}, "seebeck_coefficient_at_that_power_factor_microvolt_per_K": {"300 K": -39, "600 K": -67, "900 K": -92}, "with_a_coefficient_of_at_least_100_microvolt_per_K": {"highest_power_factor_over_relaxation_time_1e10_W_per_m_K2_s": {"300 K": 1.9, "600 K": 5.3, "900 K": 18}, "doping_at_that_power_factor_per_cm3": {"300 K": 9e+18, "600 K": 6e+19, "900 K": 4e+20}, "seebeck_coefficient_at_that_power_factor_microvolt_per_K": {"300 K": -137, "600 K": -101, "900 K": -100}}, "gap_of_these_bands_eV": 1.54}, "ground_state": {"method": "r²SCAN", "program": "dft", "energy_above_hull_meV_per_atom": 27, "magnetic_order": "none"}, "notes_on_the_results": {"notes": ["The bands have a gap of 1.54 eV, against a gap of 1.56 eV without spin–orbit coupling.", "Within 0.3 eV of their bottom, the conduction bands have minima at Γ (one valley).", "The undoped values hang on the gap, and the coefficient above all on the assumption that electrons and holes have the same relaxation time. At 900 K they hold only for a perfect crystal, since a real one's defects can outnumber so few carriers. At 900 K the coefficient can be tens of μV/K off, since the sums count no state over 18 kT from the Fermi level. At 300 and 600 K the gap is too wide for the sums to give them.", "A null Seebeck coefficient at one doping is where the Fermi level would lie over 0.5 eV beyond the gap, which wasn't calculated.", "The highest power factor is sought among the dopings of 10¹⁷ to 10²¹ per cm³ that give the coefficient the carriers' own sign, and leave the Fermi level within 0.5 eV of the gap. At 300, 600 and 900 K its coefficient is under 100 μV/K in size, so the carriers' own conduction of heat would leave a poor thermoelectric."]}, "run_times": {"this_property": ["r²SCAN+SOC single point with band energies, 3 runs (8 atoms, 75 k-points): from 14 s (bands at 39 k-points) to 38 s (bands at 246 k-points) on 16 vCPUs (AMD EPYC), summing to 78 s.", "BoltzTraP2, band interpolation and Boltzmann transport (8 atoms, 14 bands, 409 irreducible k-points): 7 s on 4 vCPUs (AMD EPYC).", "BoltzTraP2, band interpolation and search for valleys (8 atoms, 14 bands, 409 irreducible k-points): 4 s on 4 vCPUs (AMD EPYC).", "Together these used 22 vCPU-minutes."]}}